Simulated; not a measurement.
{"formula": "SrRh2Ga2", "space_group": "I4/mmm", "property": "relaxed structure and formation energy", "method": {"name": "r²SCAN", "program": "dft", "known_error": "On alloys and other crystals with few anions or none in our tests, it missed measured formation enthalpies by 0.05 eV per atom and volumes by 1.5% on average. Its competing phases and elements may have used any of our builds. Put on one zero, their energies agreed within 0.13 meV per atom in nine of ten, but about one magnetic run in fifty ended in another state."}, "notes": ["A learned potential took the relaxation's first steps, and DFT finished it. No distortion of lower symmetry was looked for, except any that an order of spins or orbitals brings, so the crystal may be unstable against one.", "The hull is built from a list of measured and predicted phases of these elements, in the same method. Most of those were relaxed by a learned potential and then loosely by DFT, which in a few left the potential's cell as it was.", "In our tests the cohesive energies of 22 transition metals missed by 0.4 eV per atom on average, and a compound carries its elements' errors in proportion.", "The states at the Fermi level are averaged over about 0.1 eV.", "The formation energy is relative to fcc Sr (ferromagnetic in r²SCAN, unlike the real metal; the moments lower that metal by about 8 meV per Sr atom), fcc Rh and α-Ga."], "structure": {"cell": {"a": 4.361, "c": 10.119}, "sites": [["Sr", "2a", 0, 0, 0], ["Rh", "4d", 0, 0.5, 0.25], ["Ga", "4e", 0, 0, 0.3616]], "relaxed_in": "r²SCAN", "before_relaxation": {"source": "a calculated one from the Alexandria database", "space_group": "I4/mmm", "cell": {"a": 4.397, "c": 10.171}, "sites": [["Sr", "2a", 0, 0, 0], ["Rh", "4d", 0, 0.5, 0.25], ["Ga", "4e", 0, 0, 0.3639]]}}, "values": {"formation_energy_eV_per_atom": -0.764, "energy_above_hull_meV_per_atom": 0, "cohesive_energy_eV_per_atom": 4.43, "band_gap_eV": 0.0, "states_at_fermi_level_per_eV_per_atom": 0.26, "unenhanced_sommerfeld_coefficient_mJ_per_K2_per_mol_of_atoms": 0.61, "density_g_per_cm3": 7.47, "volume_Å3_per_atom": 19.24, "magnetic_order": "none", "dimensions_of_bonding": 3, "is_polar": false, "nearest_neighbours_Å": {"Rh–Ga": 2.46, "Sr–Rh": 3.34}, "neighbours": {"Sr": "8 Rh at 3.34 Å and 10 Ga (8 at 3.39 and 2 at 3.66 Å)", "Rh": "4 Ga at 2.46 Å, 4 Rh at 3.08 Å and 4 Sr at 3.34 Å", "Ga": "4 Rh at 2.46 Å, 1 Ga at 2.80 Å and 5 Sr (4 at 3.39 and 1 at 3.66 Å)"}, "lowest_mixture_of_other_formulas": [{"formula": "SrRh2Ga3", "space_group": "Cmcm", "share_of_atoms": 0.4, "formation_energy_eV_per_atom": -0.736, "structure_is_from": "OQMD"}, {"formula": "SrRh3Ga2", "space_group": "P6/mmm", "share_of_atoms": 0.4, "formation_energy_eV_per_atom": -0.7, "structure_is_from": "OQMD"}, {"formula": "SrRhGa", "space_group": "P4/nmm", "share_of_atoms": 0.2, "formation_energy_eV_per_atom": -0.699, "structure_is_from": "OQMD"}], "energy_above_that_mixture_meV_per_atom": -49}, "notes_on_the_results": {"notes": ["Another structure of this formula, one from the Materials Project in space group Fddd, lies 5 meV per atom below the crystal, which counts as a tie, and its volume is about 6% larger.", "The relaxed crystal is itself among the listed phases, one from our own calculations.", "No lower state came from starting with parallel spins.", "It has no gap, as the valence and conduction bands overlap, by at least 0.66 eV."]}, "run_times": {"relaxation_and_ground_state": ["The learned potential PET-MAD, first guess at the structure, which DFT may not use (5 atoms): 11 s on 4 vCPUs (AMD EPYC).", "r²SCAN single point, 5 runs (5 atoms): from 6 s (400 k-points, light settings) to 10 s (972 k-points) on 4 vCPUs (AMD EPYC), summing to 42 s.", "r²SCAN relaxation, 2 runs (5 atoms, 5 steps): 12 s (400 k-points) and 18 s (972 k-points) on 4 vCPUs (AMD EPYC).", "r²SCAN single point with band energies, 2 runs (5 atoms, 512 k-points): 8 s (bands at 16 k-points) and 15 s (bands at 199 k-points) on 4 vCPUs (AMD EPYC).", "r²SCAN single point with band energies (5 atoms, 512 k-points, bands at 650 k-points): 7 s on 16 vCPUs (AMD EPYC).", "Together these used 8.9 vCPU-minutes."]}}